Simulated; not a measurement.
{"formula": "Gd2AgHg", "space_group": "Fm-3m", "property": "magnetic ground state among collinear orders", "method": {"name": "r²SCAN", "program": "dft", "known_error": "On compounds whose moments are Gd's in our tests, it told rightly whether a magnet has a net moment or is an antiferromagnet in 74 of 88, and gave a net moment to 14 of the 68 antiferromagnets. Its competing phases and elements may have used any of our builds. Put on one zero, their energies agreed within 0.13 meV per atom in nine of ten, but about one magnetic run in fifty ended in another state."}, "notes": ["The moments are spins alone, and a site's is that within a sphere whose radius is about 0.4 of its atom's shortest bond.", "The values with spin–orbit coupling rest on a further run, with no atom moved and the spins started along c. All the others leave it out.", "r²SCAN can choose the wrong magnetic order in a metal."], "caution": "Some of these results are doubtful; see the notes after them.", "structure": {"cell": {"a": 7.399}, "sites": [["Gd", "8c", 0.25, 0.25, 0.25], ["Ag", "4a", 0, 0, 0], ["Hg", "4b", 0.5, 0.5, 0.5]], "relaxed_in": "r²SCAN", "starting_structure": "a calculated one from the Materials Project"}, "values": {"magnetic_order": "antiferromagnetic", "kind_of_order_is_decided_in_this_method": true, "net_moment_μB_per_formula_unit": 0.0, "site_moments_μB": {"Gd": [7.27, -7.27]}, "with_spin_orbit": {"sizes_of_spin_moments_μB": {"Gd": 7.23}}, "without_it_on_the_same_k_points": {"sizes_of_spin_moments_μB": {"Gd": 7.27}}, "list_of_orders": [{"order": "the ground state's order (spins opposed in 2/3 of the Gd–Gd pairs at 3.69 Å)", "energy_meV_per_magnetic_atom": -10.7}, {"order": "spins opposed in 1/3 of the Gd–Gd pairs at 3.69 Å", "energy_meV_per_magnetic_atom": -0.7}, {"order": "parallel spins", "energy_meV_per_magnetic_atom": 0}, {"order": "spins opposed in half of the Gd–Gd pairs at 3.69 Å", "energy_meV_per_magnetic_atom": 7.0}, {"order": "spins opposed in all of the Gd–Gd pairs at 3.69 Å", "energy_meV_per_magnetic_atom": 29}]}, "ground_state": {"method": "r²SCAN", "program": "dft", "energy_above_hull_meV_per_atom": 12}, "notes_on_the_results": {"notes": ["By their coarse meshes of k-points, the list's energies can be several meV off.", "Spins are opposed in 2/3 of the Gd–Gd pairs at 3.70 Å and in 2/3 at 5.23 Å. The spins form alternating (110) layers, 2.6 Å apart.", "This is the lowest state found from six collinear starts. The list's distances and energies, per Gd, are from rougher runs with fewer k-points, on the structure relaxed from parallel spins. With the two compared states relaxed and with the full k-points, this state lies 14.2 meV per Gd below parallel spins. The list leaves out further states, from +12.6 up.", "In its magnetic order, a distortion strains the crystal by up to 0.7%, which is averaged out in the structure that is given."]}}